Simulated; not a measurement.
{"formula": "Mn2CrVTe6", "space_group": "R3", "property": "magnetic ground state among collinear orders", "method": {"name": "r²SCAN+rVV10", "program": "dft", "known_error": "On metals of V to Ni other than oxides and halides in our tests, it told rightly whether a magnet has a net moment or is an antiferromagnet in 82 of 96, made strong magnets' net moments 14% too large on average, and gave moments to 13 of 22 that have no magnetic order. Its competing phases and elements may have used any of our builds. Put on one zero, their energies agreed within 0.13 meV per atom in nine of ten, but about one magnetic run in fifty ended in another state."}, "notes": ["The moments are spins alone, and a site's is that within a sphere whose radius is about 0.4 of its atom's shortest bond.", "A label such as Mn1 counts that element's sites, in the structure's order.", "The values with spin–orbit coupling rest on a further run, with no atom moved and the spins started along c. All the others leave it out.", "The polarisation is averaged over about 0.1 eV.", "Moments that are too large can reverse the polarisation's sign, as they do in iron.", "In our tests, without rVV10, r²SCAN made most magnetic metals' net moments too large, a few by over half. A weak moment can be several times too large, and even a large one may not be real."], "caution": "Some of these results are doubtful; see the notes after them.", "structure": {"cell": {"a": 7.004, "c": 17.989}, "sites": [["Mn", "3a", 0, 0, 0], ["Mn", "3a", 0, 0, 0.4996], ["Cr", "3a", 0, 0, 0.1825], ["V", "3a", 0, 0, 0.6811], ["Te", "9b", -0.0004, 0.32, 0.0915], ["Te", "9b", -0.0004, 0.6779, 0.5912]], "relaxed_in": "r²SCAN+rVV10", "starting_structure": "a calculated one from the Alexandria database"}, "values": {"magnetic_order": "ferromagnetic", "kind_of_order_is_decided_in_this_method": true, "net_moment_μB_per_formula_unit": 13.08, "magnetisation_T": 0.6, "site_moments_μB": {"Mn1": 4.03, "Mn2": 4.04, "Cr": 3.27, "V": 2.25, "Te1": -0.17, "Te2": -0.17}, "spin_polarisation_at_fermi_level_percent": 91, "with_spin_orbit": {"sizes_of_spin_moments_μB": {"Mn": 4.04, "Cr": 3.27, "V": 2.26, "Te": 0.16}, "net_spin_moment_μB_per_formula_unit": 13.17}, "without_it_on_the_same_k_points": {"sizes_of_spin_moments_μB": {"Mn": 4.03, "Cr": 3.26, "V": 2.25, "Te": 0.17}, "net_spin_moment_μB_per_formula_unit": 13.03}, "list_of_orders": [{"order": "parallel spins", "energy_meV_per_magnetic_atom": 0}, {"order": "Cr opposed to Mn and V (spins opposed in none of the Mn2–V pairs at 3.26 Å, all of the Cr–Mn1 pairs at 3.28 Å, none of the Mn1–V pairs at 4.05 Å, all of the Cr–Mn2 pairs at 4.05 Å, all of the Cr–V pairs at 5.02 Å, none of the Mn1–Mn2 pairs at 5.03 Å and all of the Cr–V pairs at 5.05 Å)", "energy_meV_per_magnetic_atom": 86}, {"order": "spins opposed in none of the Mn2–V pairs at 3.26 Å, all of the Cr–Mn1 pairs at 3.28 Å, none of the Mn1–V pairs at 4.05 Å, none of the Cr–Mn2 pairs at 4.05 Å, none of the Cr–V pairs at 5.02 Å, half of the Mn1–Mn2 pairs at 5.03 Å and all of the Cr–V pairs at 5.05 Å", "energy_meV_per_magnetic_atom": 87}, {"order": "spins opposed in all of the Mn2–V pairs at 3.26 Å, none of the Cr–Mn1 pairs at 3.28 Å, none of the Mn1–V pairs at 4.05 Å, none of the Cr–Mn2 pairs at 4.05 Å, all of the Cr–V pairs at 5.02 Å, half of the Mn1–Mn2 pairs at 5.03 Å and none of the Cr–V pairs at 5.05 Å", "energy_meV_per_magnetic_atom": 98}, {"order": "Mn and Cr opposed to V (spins opposed in all of the Mn2–V pairs at 3.26 Å, none of the Cr–Mn1 pairs at 3.28 Å, all of the Mn1–V pairs at 4.05 Å, none of the Cr–Mn2 pairs at 4.05 Å, all of the Cr–V pairs at 5.02 Å, none of the Mn1–Mn2 pairs at 5.03 Å and all of the Cr–V pairs at 5.05 Å)", "energy_meV_per_magnetic_atom": 113}, {"order": "Cr and V opposed to Mn (spins opposed in all of the Mn2–V pairs at 3.26 Å, all of the Cr–Mn1 pairs at 3.28 Å, all of the Mn1–V pairs at 4.05 Å, all of the Cr–Mn2 pairs at 4.05 Å, none of the Cr–V pairs at 5.02 Å, none of the Mn1–Mn2 pairs at 5.03 Å and none of the Cr–V pairs at 5.05 Å)", "energy_meV_per_magnetic_atom": 137}]}, "ground_state": {"method": "r²SCAN+rVV10", "program": "dft", "energy_above_hull_meV_per_atom": 40}, "notes_on_the_results": {"notes": ["By their coarse meshes of k-points, the list's energies can be several meV off.", "This is the lowest state found from 32 collinear starts. The list's distances and energies, per Mn or Cr or V atom, are from rougher runs with fewer k-points, on the structure relaxed from parallel spins. With the two compared states relaxed and with the full k-points, the best other state (spins opposed in none of the Mn2–V pairs at 3.26 Å, all of Cr–Mn1 at 3.28 Å, none of Mn1–V at 4.05 Å, none of Cr–Mn2 at 4.05 Å, none of Cr–V at 5.02 Å, half of Mn1–Mn2 at 5.03 Å and all of Cr–V at 5.05 Å) lies 76 meV per Mn or Cr or V atom higher. The list leaves out further states, from +91 up."]}}